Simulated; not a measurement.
{"formula": "Zr2Rh2BiSb", "space_group": "Pm", "property": "Bader charges", "method": {"name": "r²SCAN, with Bader's analysis of the density", "program": "our DFT code", "known_error": "In our tests on over 100 crystals, our DFT code's and VASP's mean charges of an element differed by 0.01 e in the median, and by about 0.3 e at most, in perchlorates, where our DFT code's match a calculation with all the electrons."}, "notes": ["A Bader charge is not an oxidation state: in a salt it's usually smaller, and in an alloy it also counts how the atoms share the space.", "Our own script averages the atoms' charges, and gives any maximum of the density on a bond between two like atoms of a non-metal or metalloid to those atoms.", "The values leave out spin–orbit coupling."], "caution": "The crystal's structure or ground state is in some doubt; see the notes after the results.", "values": {"mean_charges_e": {"Zr": 1.64, "Rh": -1.31, "Bi": -0.32, "Sb": -0.33}, "mean_basin_volumes_Å3": {"Zr": 15.2, "Rh": 22.1, "Bi": 27.5, "Sb": 26.0}}, "structure": {"cell": {"a": 11.001, "b": 4.489, "c": 11.008, "beta": 109.49}, "sites": [["Zr", "1a", 0, 0, 0], ["Zr", "1a", 0.2469, 0, 0.751], ["Zr", "1a", 0.4973, 0, 0.5025], ["Zr", "1a", 0.749, 0, 0.2564], ["Zr", "1b", 0.1233, 0.5, 0.3808], ["Zr", "1b", 0.374, 0.5, 0.1274], ["Zr", "1b", 0.6212, 0.5, 0.8754], ["Zr", "1b", 0.8747, 0.5, 0.6269], ["Rh", "1a", 0.002, 0, 0.7516], ["Rh", "1a", 0.2466, 0, 0.5059], ["Rh", "1a", 0.5029, 0, 0.257], ["Rh", "1a", 0.7479, 0, 0.0019], ["Rh", "1b", 0.1245, 0.5, 0.1226], ["Rh", "1b", 0.3694, 0.5, 0.8734], ["Rh", "1b", 0.6183, 0.5, 0.6232], ["Rh", "1b", 0.8742, 0.5, 0.3834], ["Bi", "1a", 0.2483, 0, 0.2532], ["Bi", "1a", 0.4979, 0, 0.0028], ["Bi", "1a", 0.7484, 0, 0.7513], ["Bi", "1b", 0.8741, 0.5, 0.1286], ["Sb", "1a", 0.9983, 0, 0.5031], ["Sb", "1b", 0.1236, 0.5, 0.8762], ["Sb", "1b", 0.3723, 0.5, 0.6271], ["Sb", "1b", 0.6235, 0.5, 0.3784]], "relaxed_in": "r²SCAN", "starting_structure": "a calculated one from the Open Quantum Materials Database"}, "ground_state": {"method": "r²SCAN", "program": "our DFT code", "energy_above_hull_meV_per_atom": 1, "magnetic_order": "none"}, "notes_on_the_results": {"notes": ["The remaining notes are on the crystal's structure and ground state.", "Spin–orbit coupling narrows the gap in r²SCAN little, if at all. In our tests on such compounds of Pb, Bi or Po, that gap was typically 20 to 30% narrower than HSE06's, which may itself be too wide."]}, "run_times": {"this_property": ["Our DFT code, r²SCAN single point with Bader charges (24 atoms, 84 k-points): 60 s on 16 vCPUs (AMD EPYC)."]}}